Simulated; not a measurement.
{"formula": "AgInW2O8", "space_group": "P2/c", "property": "point defect", "of": {"defect": "W vacancy"}, "method": {"name": "r²SCAN supercell at one k-point, searched from several starting structures in PBEsol, corrected for its size, and set against HSE06's band edges", "program": "VASP 6.6.1, with our DFT code for the band edges and the permittivity, and pydefect 0.10.1 for the correction"}, "notes": ["Charges from +2 to −6 were calculated, in a supercell of 96 atoms whose images lie 11.6 Å apart. There, at one mean-value k-point, away from Γ, VASP relaxed 92 defect structures with PBEsol, and then, with r²SCAN, the best at each charge that the defect held. A relaxation stops, often at its first step in the second functional, once it is predicted to gain under 4 meV more in the first or 8 meV in the second, and that gain is counted. One that runs out of steps may have up to 50 meV left. The size correction (after Kumagai and Oba) uses a static permittivity of 11.0 to 17.4 by axis.", "The band edges are HSE06's, by our DFT code, 3.5 eV apart. Aligned by the mean electrostatic potential, HSE06's valence-band top lies 0.81 eV below r²SCAN's, and its conduction-band bottom 0.39 eV above r²SCAN's, whose gap is 2.32 eV with the supercell's settings. These values leave out spin–orbit coupling, which narrows the ground state's gap by 0.08 eV. Unless it is said below, a deep level stays put while those edges move, so its depth changes by that edge's shift.", "The remaining notes are on the crystal's structure and ground state.", "r²SCAN puts Cu's and Ag's filled d levels too high, so such a compound's gap is typically 0.8 to 1.5 eV too narrow, and can close."], "caution": "Some of these results are doubtful; see the notes after them.", "structure": {"cell": {"a": 10.271, "b": 5.84, "c": 5.039, "beta": 90.84}, "sites": [["Ag", "2e", 0, 0.186, 0.25], ["In", "2f", 0.5, 0.1858, 0.25], ["W", "4g", 0.2597, 0.3223, 0.7549], ["O", "4g", 0.1476, 0.1319, 0.6197], ["O", "4g", 0.1714, 0.4051, 0.0622], ["O", "4g", 0.369, 0.3961, 0.4514], ["O", "4g", 0.3847, 0.1234, 0.8963]], "relaxed_in": "r²SCAN", "starting_structure": "a calculated one from the Materials Project"}, "values": {"stable_charges": null, "transition_levels": null}, "ground_state": {"method": "r²SCAN", "program": "our DFT code", "energy_above_hull_meV_per_atom": 0, "magnetic_order": "none"}, "notes_on_the_results": {"notes": ["The defect's levels aren't settled, since at a charge of −4 a run didn't finish or didn't settle.", "The study goes on without counting those runs of the defect, so none of the numbers below is settled. As the Fermi level rises through the gap, the defect's charge goes from +2 to −1, then −2, then −4, then −6. (+2/−1) isn't settled: at a charge of 0, a further hole may well be held like the one before it, but this method can't show by how much. Whatever that state's energy, the charges +1 and −1 cross 0.19 eV above the valence-band top and 3.33 eV below the conduction-band bottom, so the acceptor level is at least that deep. The charge of +2 may not be stable at all, since the state at a charge of 0 may lie lower. (−1/−2) lies 1.62 eV above the valence-band top and 1.90 eV below the conduction-band bottom. (−2/−4) lies 2.37 eV above the valence-band top and 1.15 eV below the conduction-band bottom. It takes more than one electron at once (negative U), and there the charge −3 lies 0.12 eV higher. (−4/−6) lies 2.83 eV above the valence-band top and 0.69 eV below the conduction-band bottom. It takes more than one electron at once (negative U), and there the charge −5 lies 0.31 eV higher.", "At a charge of −6, one O atom nearby moves 1.3 Å away from the site, and then has 1 W at 1.81 Å, while one other O atom moves 0.7 Å away from the site. At a charge of −4, one O atom nearby moves 2.3 Å, and then has 1 O at 1.46 Å. At a charge of −2, one Ag atom nearby moves 4.0 Å, into the empty site, and then has 4 O at 1.98 to 2.06 Å, and two O have formed a bond of 1.39 Å. At a charge of −1, with one unpaired electron and 84% of the atoms' spin on two O and one Ag, one Ag atom nearby moves 4.0 Å, into the empty site, and then has 4 O at 1.99 to 2.04 Å, and two O have formed a bond of 1.35 Å. At a charge of +2, one O atom nearby moves 1.9 Å, into the empty site, and then has 2 O at 1.28 to 1.44 Å, while one other O atom moves 1.0 Å, and 5 atoms have between them formed 3 O–O bonds of 1.28 to 1.49 Å.", "Formation energy, not settled: 5.24 eV with the Fermi level in mid-gap (6.42 eV at the valence-band top and −1.97 eV at the conduction-band bottom), under the conditions of growth that favour the defect most, with a chemical potential, counted from the element at 0 K, of −6.00 eV for W, in equilibrium with elemental Ag, O₂ gas at 1000 K and 1 bar and solid In₂WO₆ (structure by analogy). Under the conditions that favour it least, it costs 0.50 eV more. Where the energy is below zero, the defect would form until it had moved the Fermi level.", "At a charge of −1 the defect can capture an electron from the conduction-band bottom, which frees 1.90 eV. Its luminescence isn't settled, since its levels aren't, so these numbers are only for information. The atoms then move, by 3.3 amu^½ Å in mass-weighted distance, and give 0.77 eV to phonons, so the emission peaks at 1.13 eV. Of that relaxation, 0.23 eV is the correction for the cell's size, mostly for the ions' polarisation beyond it. The motion and its forces are only those within the cell. By the forces that set off that motion, the phonons' mean energy is 54 meV, and so the Huang–Rhys factor is 14. That makes the band 0.48 eV wide at half its height in the cold, and 0.54 eV at 300 K. The two states' parabolas cross 0.41 eV up, which is the classical barrier to capture without light. Any error in HSE06's gap passes into these energies.", "At a charge of −4 at least one starting structure didn't settle, or rearranged the whole cell, and is left out. At a charge of −4 or above, the vacancy's holes can bond the anions around it in many ways. So further starting structures brought those anions together, or moved one towards the empty site. The most promising new structures, if any, were also relaxed in r²SCAN, and count where it finds them clearly lower. A still lower one isn't ruled out. At a charge of −6 the correction for the cell's size is 4.7 eV. It takes the charge as a point, and hasn't been tested here at so high a charge, so what rests on that state is less sure than usual.", "These further numbers aren't settled. By r²SCAN's own states, at +2, +1, 0, −1, −2, −3, −4, −5 and −6, (0/−1) lies 0.27 eV inside the valence band, and (+2/−1) lies 0.24 eV above the valence-band top.", "At a charge of −2 and −1 it has in effect become Ag on W's site beside a vacancy of Ag. No barrier to that change was calculated, so a plain vacancy may persist, with other levels. Only the nearest neighbours are listed, so longer bonds may be left out.", "Another form of this crystal is 3 meV per atom lower, so this one may be unstable to a distortion that this supercell can't hold."], "on_the_method": {"known_error": "This sort of defect wasn't checked systematically, but donors' levels deeper than 0.1 eV were 0.4 eV from measured ones on average, and anion vacancies' 0.6 eV; formation energies were 0.5 eV off for Schottky and Frenkel pairs, nearly all in halides, and a like calculation of neutral oxygen vacancies was 0.8 eV off."}}, "run_times": {"this_property": ["Our DFT code, r²SCAN single point (24 atoms, 36 k-points): 15 s on 4 vCPUs (AMD EPYC).", "Our DFT code, HSE06 single point with band energies (24 atoms, 36 k-points, bands at 6 k-points): 3.8 min on 16 vCPUs (AMD EPYC).", "Our DFT code, r²SCAN single point with band energies (24 atoms, 64 k-points, bands at 4 k-points): 21 s on 4 vCPUs (AMD EPYC).", "Our DFT code, r²SCAN DFPT Γ-point phonons, permittivity and Born charges with their ground state (24 atoms, 48 k-points, further k-points of its own for the field's response): 87 s on 16 vCPUs (AMD EPYC).", "pydefect, finite-size charge corrections, 100 runs: 1 to 6 s each on 4 vCPUs, summing to 4.0 min.", "Its runs, timed or not, include those on the perfect crystal, and any on an element, but not those behind its hull of competing phases."]}}